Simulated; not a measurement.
{"formula": "AgBi4F13", "space_group": "I-4", "property": "point defect", "of": {"defect": "interstitial Bi"}, "method": {"name": "HSE06 supercell at one k-point, with the atoms held where r²SCAN left them after a search in PBEsol, and corrected for its size", "program": "VASP 6.6.1, with our DFT code for the band gap and the permittivities, and pydefect 0.10.1 for the correction"}, "notes": ["Charges from +3 to −3 were calculated, in a supercell of 72 atoms whose images lie 10.9 Å apart. There, at one mean-value k-point, away from Γ, VASP relaxed 23 defect structures with PBEsol, and then, with r²SCAN, the best at each charge that the defect held. A relaxation stops, often at its first step in the second functional, once it is predicted to gain under 4 meV more in the first or 8 meV in the second, and that gain is counted. One that runs out of steps may have up to 50 meV left. The size correction (after Kumagai and Oba) uses a static permittivity of 20 to 36 by axis.", "The remaining notes are on the crystal's structure and ground state.", "r²SCAN puts Cu's and Ag's filled d levels too high, so such a compound's gap is typically 1 to 2 eV too narrow, and can close.", "With spin–orbit coupling a gap in r²SCAN is usually too narrow, so it needn't be nearer the real one than the gap without."], "caution": "Some of these results are doubtful; see the notes after them.", "values": {"host_band_gap_eV": 5.66, "stable_charges": [3, 2, 1, -3], "further_charges_may_be_stable": true, "transition_levels": [{"charges": "+3/+2", "above_valence_band_eV": 3.1, "below_conduction_band_eV": 2.57}, {"charges": "+2/+1", "above_valence_band_eV": 3.15, "below_conduction_band_eV": 2.51}, {"charges": "+1/-3", "above_valence_band_eV": 3.84, "below_conduction_band_eV": 1.83}]}, "structure": {"cell": {"a": 9.093, "c": 6.043}, "sites": [["Ag", "2a", 0, 0, 0], ["Bi", "8g", 0.0618, 0.2976, 0.5095], ["F", "2c", 0, 0.5, 0.25], ["F", "8g", 0.0665, 0.3588, 0.8935], ["F", "8g", 0.0834, 0.8588, 0.6871], ["F", "8g", 0.1204, 0.7704, 0.2765]], "relaxed_in": "r²SCAN", "starting_structure": "a guess, made by putting other elements into another crystal's structure, and relaxing or resizing it with learned potentials"}, "ground_state": {"method": "r²SCAN", "program": "our DFT code", "energy_above_hull_meV_per_atom": 0, "magnetic_order": "none"}, "notes_on_the_results": {"notes": ["VASP then ran HSE06 on seven of the defect's structures and on the perfect cell, with the atoms held. Those are the states that were stable in r²SCAN or might become so, and the hybrid hasn't tested any other charge. The valence-band top is the perfect cell's highest level, moved by r²SCAN's step from its k-point to the true top, and the gap of 5.7 eV is HSE06's by our DFT code. These values leave out spin–orbit coupling, which narrows the ground state's gap by 0.84 eV.", "As the Fermi level rises through the gap, the defect's charge goes from +3 to +2, then +1, then −3. (+3/+2) lies 3.10 eV above the valence-band top and 2.57 eV below the conduction-band bottom. (+2/+1) lies 3.15 eV above the valence-band top and 2.51 eV below the conduction-band bottom. (+1/−3) lies 3.84 eV above the valence-band top and 1.83 eV below the conduction-band bottom. It takes more than one electron at once (negative U), and there the charge 0 lies 0.30 eV higher, −1 lies 0.02 eV higher and −2 lies 0.35 eV higher.", "Counting from the valence-band top, the study from r²SCAN's energies, in the same gap, has (+3/+2) at 3.05 eV; (+2/+1) at 3.20 eV; (+1/−3) at 3.84 eV.", "At a charge of +3, it has 7 F at 2.26 to 2.49 Å, and one Ag atom has moved 1.5 Å away from it. At a charge of +2, with one unpaired electron and 57% of the atoms' spin on one Bi, it has 6 F at 2.26 to 2.57 Å and 1 Ag at 2.71 Å, and one Ag atom has moved 1.6 Å away from it. At a charge of +1, it has 5 F at 2.26 to 2.66 Å and 1 Ag at 2.65 Å, and one Ag atom has moved 1.3 Å away from it. At a charge of −3, it has 1 Ag at 2.59 Å, 6 F at 2.80 to 3.14 Å and 3 Bi at 2.93 to 2.97 Å, and one F atom has moved 2.2 Å away from it.", "At a charge of −3, HSE06 leaves a force of 0.8 eV/Å, net of any in the perfect cell, on an atom, so that state might gain up to some tenths of an eV by relaxing.", "At a charge of −1 at least one starting structure didn't settle, or rearranged the whole cell, and is left out. The search stops at a charge of +3, though the defect has more electrons to lose. So a level may be missing where the Fermi level is low.", "Each charge's spin was chosen at a k-point that splits degenerate levels, and in PBEsol unless another came close there, so a higher one may be the true one. Only its likeliest places were calculated, so a lower one may have been missed. At a charge of −3 it has pushed one F so far that it may have taken that atom's site, and left that atom as the interstitial. The two may then cost less apart. Only the nearest neighbours are listed, so longer bonds may be left out.", "The charge +2 is stable by only 0.02 eV, which is within this method's error, so it may not be stable at all. In such a compound of Bi, HSE06's gap may be too wide as well as too narrow, and the levels' depths err with it."], "on_the_method": {"known_error": "This sort of defect wasn't checked systematically, but donors' levels deeper than 0.1 eV were 0.3 eV from measured ones on average, and anion vacancies' 0.5 eV."}}, "run_times": {"this_property": ["Our DFT code, r²SCAN single point (18 atoms, 45 k-points): 11 s on 4 vCPUs (AMD EPYC).", "Our DFT code, HSE06 single point with band energies (18 atoms, 3×3×3 k-mesh, bands at 3 k-points): 54 s on 16 vCPUs (AMD EPYC).", "Our DFT code, r²SCAN single point with band energies (18 atoms, 5×5×5 k-mesh, bands at 4 k-points): 29 s on 4 vCPUs (Intel Xeon).", "Our DFT code, r²SCAN DFPT Γ-point phonons, permittivity and Born charges with their ground state (18 atoms, 45 k-points, further k-points of its own for the field's response): 49 s on 16 vCPUs (AMD EPYC).", "pydefect, finite-size charge corrections, 35 runs: 2 to 3 s each on 4 vCPUs, summing to 80 s.", "Its runs, timed or not, include those on the perfect crystal, and the semilocal search for the defect's structures."]}}